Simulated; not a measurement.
{"formula": "Ge3H", "space_group": "R-3m", "property": "spin–orbit splittings at the band edges", "method": {"name": "r²SCAN with spin–orbit coupling", "program": "dft", "known_error": "In our tests on 11 semiconductors with no atom heavier than tellurium, r²SCAN's split-off energies were typically 5% under the measured ones (in Carrier and Wei, arXiv:cond-mat/0403409), while its gaps are usually too narrow, and its spin splittings have had only one test against measurement (Sakano et al., arXiv:1205.3005)."}, "notes": ["The bands, and so the gap, were made self-consistent with spin–orbit coupling, with no atom moved.", "The crystal has an inversion, which with time reversal keeps every level twofold, so no band's spins are split.", "Coordinates of k are in the reciprocal axes of the conventional cell."], "caution": "The crystal's structure or ground state is in some doubt; see the notes after the results.", "values": {"r²SCAN_gap_without_the_coupling_eV": 0.49, "r²SCAN_gap_with_the_coupling_eV": 0.39, "valence_top_at": "zone-boundary point k = (0, 0, 1.5)", "conduction_bottom_at": "zone-boundary point k = (0, 0, 1.5)", "valence_spin_splitting_meV": 0, "valence_spin_splitting_coefficient_α_eV_Å": 0, "conduction_spin_splitting_meV": 0, "conduction_spin_splitting_coefficient_α_eV_Å": 0}, "structure": {"cell": {"a": 3.994, "c": 33.735}, "sites": [["Ge", "6c", 0, 0, 0.0816], ["Ge", "6c", 0, 0, 0.1544], ["Ge", "6c", 0, 0, 0.2748], ["H", "6c", 0, 0, 0.3203]], "relaxed_in": "r²SCAN+rVV10", "starting_structure": "a calculated one from the Alexandria database"}, "ground_state": {"method": "r²SCAN+rVV10", "program": "dft", "energy_above_hull_meV_per_atom": 73, "magnetic_order": "none"}, "notes_on_the_results": {"notes": ["Without the coupling, neither edge is a threefold level that lies clear of the other bands, so no split-off energy is given.", "The remaining notes are on the crystal's structure and ground state.", "In r²SCAN+rVV10, a gap as narrow as this crystal's is often half the real one, or less."]}, "run_times": {"this_property": ["r²SCAN single point, 2 runs (8 atoms): 6 s (100 k-points) and 10 s (338 k-points) on 4 vCPUs (Intel Xeon).", "r²SCAN single point with band energies, 2 runs (8 atoms, 169 k-points): 8 s (bands at 3 k-points) and 21 s (bands at 88 k-points) on 4 vCPUs (Intel Xeon).", "r²SCAN+SOC single point with band energies (8 atoms, 98 k-points, with a search for the band edges over many further k-points): 12 s on 16 vCPUs (Intel Xeon).", "Together these used 6.2 vCPU-minutes."]}}